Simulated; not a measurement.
{"formula": "Ag2CuMnO4", "space_group": "P2/m", "property": "electric field gradients and quadrupole couplings", "method": {"name": "r²SCAN+U (U = 3 eV on Cu and 1.7 eV on Mn)", "program": "dft", "known_error": "In our tests on 74 crystals, none a known magnet or with a U, 83 quadrupole couplings lay typically 10% from the measured ones, but small ones can be far off, and in four salts with nearly degenerate d orbitals Fe's Mössbauer splittings were mostly 1.6 to 3 times too large."}, "notes": ["The gradients are for atoms at rest. Vzz is the tensor's principal value of largest size. A coupling is the size of eQVzz/h, for the isotope's tabulated quadrupole moment Q (Stone, IAEA, INDC(NDS)-0833, 2021). A site's number counts its element's sites in the structure's order.", "The gradients are those of the magnetic state, whose order, uneven filling of the orbitals or slight distortion can give a site a gradient or an asymmetry that the structure's symmetry forbids. Where it makes a site's atoms differ, the largest is given. An NQR line leaves out the hyperfine field of that order, which would split it.", "The remaining notes are on the crystal's structure and ground state.", "In our tests on ten oxides and oxychlorides of divalent Cu, the gap in r²SCAN with a U missed measured ones by 0.4 eV on average, and was from 1.0 too narrow to 0.4 too wide.", "r²SCAN+U can choose the wrong magnetic order, or give one to a crystal that really has none.", "Where Cu is beyond divalent, the gap and the moments can be false: r²SCAN with a U gave both to LaCuO₃, whose films are paramagnetic metals (Wang et al., arXiv:2504.07369, 2025)."], "caution": "Some of these results are doubtful; see the notes after them.", "structure": {"cell": {"a": 5.126, "b": 2.988, "c": 6.476, "beta": 106.74}, "sites": [["Ag", "1a", 0, 0, 0], ["Ag", "1e", 0.5, 0.5, 0], ["Cu", "1f", 0, 0.5, 0.5], ["Mn", "1g", 0.5, 0, 0.5], ["O", "2m", 0.139, 0, 0.3284], ["O", "2n", 0.3942, 0.5, 0.6549]], "relaxed_in": "r²SCAN+U (U = 3 eV on Cu and 1.7 eV on Mn)", "starting_structure": "a calculated one from the Materials Project"}, "values": {"sites": {"Ag1": {"Vzz_1e21_V_per_m2": -19.2, "asymmetry": 0.37}, "Ag2": {"Vzz_1e21_V_per_m2": -14.8, "asymmetry": 0.32}, "Cu": {"Vzz_1e21_V_per_m2": 26.7, "asymmetry": 0.05, "Vzz_axis": "towards a neighbouring O", "isotope": "63Cu", "quadrupole_coupling_size_MHz": 142, "highest_NQR_line_MHz": 71.1}, "Mn": {"Vzz_1e21_V_per_m2": -8.48, "asymmetry": 0.43, "isotope": "55Mn", "quadrupole_coupling_size_MHz": 67.6, "highest_NQR_line_MHz": 19.6}, "O1": {"Vzz_1e21_V_per_m2": -6.54, "asymmetry": 0.98, "isotope": "17O", "quadrupole_coupling_size_MHz": 4.05, "highest_NQR_line_MHz": 1.07}, "O2": {"Vzz_1e21_V_per_m2": -4.22, "asymmetry": 0.33, "isotope": "17O", "quadrupole_coupling_size_MHz": 2.61, "highest_NQR_line_MHz": 0.767}}}, "ground_state": {"method": "r²SCAN+U", "program": "dft", "energy_above_hull_meV_per_atom": 51, "magnetic_order": "antiferromagnetic"}, "notes_on_the_results": {"notes": ["By Löwdin's projections, Cu's d orbitals hold 9.25 electrons, and dxy + dx²−y² − (dxz + dyz)/2 − dz² is +0.66, with z along the axis of Vzz. These counts move charge from anions to cations, so they compare only between sites with like neighbours, and to about 0.03 electron. A positive imbalance makes Vzz more positive, but uneven p orbitals, which aren't counted, often outweigh it.", "Where the asymmetry is near 1, Vzz's sign and axis say little.", "The remaining notes are on the crystal's structure and ground state.", "Started from a learned potential's guess instead, DFT relaxes the crystal into another form, with space group P2/m and 11.99 Å³ per atom, which is 47 meV per atom lower.", "The crystal lies 51 meV per atom above another structure of this formula, one from our own calculations in space group C2/m.", "The electrons with a U may settle in several states, and this is the lowest that a search found in this cell."]}, "run_times": {"this_property": ["r²SCAN+U single point with electric field gradients (16 atoms, 480 k-points, spin-polarised): 30 s on 16 vCPUs (AMD EPYC).", "r²SCAN+U single point (16 atoms, 480 k-points, spin-polarised): 42 s on 16 vCPUs (AMD EPYC).", "Together these used 19 vCPU-minutes."]}}